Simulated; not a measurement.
{"formula": "Nb5V3S20", "space_group": "Cm", "property": "altermagnetism and spin splitting", "method": {"name": "r²SCAN+rVV10", "program": "dft", "known_error": "Its classing of a given order agreed with a second analysis for all 137 antiferromagnets in our tests, so it is as sure as the calculated order and structure."}, "notes": ["The remaining notes are on the crystal's structure and ground state.", "r²SCAN+rVV10 can give a metal moments that are too large, or that the real one lacks, and can choose the wrong order."], "caution": "The crystal's structure or ground state is in some doubt; see the notes after the results.", "structure": {"cell": {"a": 17.664, "b": 6.732, "c": 10.134, "beta": 116.93}, "sites": [["Nb", "2a", 0.0008, 0, -0.0004], ["Nb", "2a", 0.133, 0, 0.5534], ["Nb", "2a", 0.5, 0, 0], ["Nb", "4b", 0.4159, 0.249, 0.2753], ["V", "2a", 0.6303, 0, 0.5452], ["V", "4b", 0.2916, 0.2672, 0.7397], ["S", "2a", 0.0193, 0, 0.2698], ["S", "2a", 0.217, 0, 0.8049], ["S", "2a", 0.297, 0, 0.1573], ["S", "2a", 0.352, 0, 0.3837], ["S", "2a", 0.3835, 0, 0.7322], ["S", "2a", 0.5209, 0, 0.2741], ["S", "2a", 0.7118, 0, 0.7988], ["S", "2a", 0.7975, 0, 0.1576], ["S", "2a", 0.853, 0, 0.3839], ["S", "2a", 0.888, 0, 0.7247], ["S", "4b", 0.0303, 0.2524, 0.548], ["S", "4b", 0.0642, 0.2506, 0.8924], ["S", "4b", 0.1191, 0.2504, 0.1189], ["S", "4b", 0.2067, 0.2534, 0.4821], ["S", "4b", 0.3967, 0.2508, 0.0041]], "relaxed_in": "r²SCAN+rVV10", "starting_structure": "a calculated one from the Materials Project"}, "values": {"is_altermagnet": false, "largest_spin_moment_within_a_sphere_μB": 1.52}, "ground_state": {"method": "r²SCAN+rVV10", "program": "dft", "energy_above_hull_meV_per_atom": 0, "magnetic_order": "antiferromagnetic"}, "notes_on_the_results": {"notes": ["In the calculated order, spins are parallel out to 3.13 Å, and opposed in all of the V2–V2 pairs at 3.60 Å. An element's sites are numbered as they come in the structure. The real crystal's pattern can be another.", "It isn't an altermagnet, since a translation takes one spin's atoms to the other's, which makes the two spins' bands the same at every k-point. None of the orders that were searched is one.", "The remaining notes are on the crystal's structure and ground state.", "The ground state's bands, in r²SCAN+rVV10, touch or overlap only slightly, and that functional can close a real gap."]}}